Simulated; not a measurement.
{"formula": "AgBiCuF6", "space_group": "C2/c", "property": "Bader charges", "method": {"name": "r²SCAN+U (U = 3 eV on Cu), with Bader's analysis of the density", "program": "our DFT code", "known_error": "In our tests on over 100 crystals, our DFT code's and VASP's mean charges of an element differed by 0.01 e in the median, and by about 0.3 e at most, in perchlorates, where our DFT code's match a calculation with all the electrons."}, "notes": ["A Bader charge is not an oxidation state: in a salt it's usually smaller, and in an alloy it also counts how the atoms share the space.", "Our own script averages the atoms' charges, and gives any maximum of the density on a bond between two like atoms of a non-metal or metalloid to those atoms.", "The values leave out spin–orbit coupling.", "The remaining notes are on the crystal's structure and ground state.", "In our tests on five chlorides and bromides, the gap in r²SCAN with a U was up to 1.5 eV too narrow. We have tested no fluoride, whose gap may be several eV too narrow.", "r²SCAN+U can choose the wrong magnetic order, or give one to a crystal that really has none.", "Where Cu is beyond divalent, the gap and the moments can be false: r²SCAN with a U gave both to LaCuO₃, whose films are paramagnetic metals (Wang et al., arXiv:2504.07369, 2025).", "With a U, an order of the d orbitals can distort a crystal far more than it really does."], "caution": "The crystal's structure or ground state is in some doubt; see the notes after the results.", "structure": {"cell": {"a": 5.918, "b": 10.132, "c": 9.181, "beta": 91.2}, "sites": [["Ag", "4a", 0, 0, 0], ["Bi", "4e", 0, 0.3329, 0.25], ["Cu", "4e", 0, 0.6674, 0.25], ["F", "8f", 0.1391, 0.4686, 0.8663], ["F", "8f", 0.1592, 0.1957, 0.858], ["F", "8f", 0.1655, 0.1788, 0.3767]], "relaxed_in": "r²SCAN+U (U = 3 eV on Cu)", "starting_structure": "a calculated one from the Alexandria database"}, "values": {"mean_charges_e": {"Ag": 0.82, "Bi": 2.24, "Cu": 1.42, "F": -0.75}, "mean_basin_volumes_Å3": {"Ag": 20.8, "Bi": 18.7, "Cu": 9.4, "F": 14.8}}, "ground_state": {"method": "r²SCAN+U", "program": "our DFT code", "energy_above_hull_meV_per_atom": 95, "magnetic_order": "antiferromagnetic", "kind_of_order_is_decided_in_this_method": false}, "notes_on_the_results": {"notes": ["The remaining notes are on the crystal's structure and ground state.", "The crystal's relaxation began in space group P-31c with 18 atoms in the primitive cell, and didn't keep that symmetry.", "The magnetic order is undecided, since the lowest states are too close to rank with confidence.", "The gap depends on the order: in r²SCAN+U and on the same k-points, another state, with a net moment of 1.0 μB per formula unit, has a gap that is 0.05 eV narrower."]}, "run_times": {"this_property": ["Our DFT code, r²SCAN+U single point with Bader charges (18 atoms, 168 k-points, spin-polarised): 62 s on 16 vCPUs (AMD EPYC)."]}}